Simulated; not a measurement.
{"title": "The resistivity that dilute Zn adds to Al", "method": "Plane-wave PAW DFT in our DFT code, at 570 eV with a Fermi–Dirac smearing of 0.1 eV. In a small cell of 64 sites, r²SCAN relaxed each defect from one or more shaken starts with no symmetry, and the lowest end was searched for lower electronic and magnetic states in each functional but LAK, which is run without spin, and only where r²SCAN finds no moment. A moment that gains under 0.01 eV is dropped. That form, and up to two within 0.2 eV of it, were then relaxed with their symmetry held in a large cell of 216 sites at the crystal's own lattice, which chose between them. The resistivity is that of a lone defect in the infinite metal, to all orders in the large cell's self-consistent potential (on 4×4×4 k-points), and is averaged over its equivalent sites and orientations. One at.% is one defect for each 100 of the crystal's atoms. PBEsol, RPBE and LAK take the same structure, scaled to their own volume of the crystal. It's the cold, dilute limit, with no phonons, clusters or Kondo effect, and with no spin–orbit coupling unless that is named.", "our tests": "In our r²SCAN tests on about ten symmetric defects in six good metals, a denser mesh or a smearing of 0.04 eV changed the resistivity by at most 2%, and a cell of half the size by at most 4% (or 5% for one very weak scatterer). On 28 impurities' places, about twice as many fresh starts of the same kinds found nothing lower by more than about 0.01 eV, but other kinds of start often did. The functionals' spread is no bound on the error. Where H, B, C, N, O, F, P, S, Cl or Ar stands for a host atom, it was also searched from farther off that site. That found a lower form or pair at about one site in five, as their records say. Other guests had that search only in a few roomy hosts. About 600 of the searched sites also had a wider search in VASP, which led to a still lower form or pair at about 4% of them, so some of the rest probably have one too.", "lab check": "This method passed its lab check on elemental metals. The main method differed from the measured residual resistivities of 67 solutes and vacancies, in 12 elemental metals, by 30% on average, where our limit for passing is 35%. The 6 vacancies were off by a factor of 1.6 on average (5 too high), and the 12 solutes in cobalt by a factor of 1.6 on average (11 too low). The worst was a magnetic solute, too low by a factor of 4.9 in r²SCAN, but within a quarter in three other functionals. The main method differed from 6 less certain values, among them Ru's only two, by a factor of 2.3 on average. We found no measurement for Rh, Ir or a compound.", "host": {"formula": "Al", "structure": "fcc", "space group": "Fm-3m (225)", "a, b and c in r²SCAN, Å": [3.995, 3.995, 3.995]}, "defects": [{"defect": "Zn on the Al site", "the added resistivity in the dilute limit, in µΩ·cm per at.%, as a mean over directions": {"r²SCAN": 0.269, "PBEsol": 0.221, "RPBE": 0.204, "LAK": 0.261}, "the methods' range, as % of their mean": 27, "that resistivity from the small cell, in r²SCAN": {"relaxed": 0.272, "with the host's atoms left on their sites": 0.286}, "the relaxed defect, in r²SCAN": {"nearest atoms' distances from it, Å (and those of their sites in the perfect crystal)": ["12 Al at 2.82 (2.83)"], "largest move of a host atom, Å": 0.01, "swelling of the crystal at a fixed number of sites, Å³, from the stress": -1.2}, "search": {"starts": 1}}], "series": ["The resistivity of Zn in place of an atom in conductors for wiring", "The resistivity of foreign atoms on the Al site of Al"], "structures, in r²SCAN": {"crystal": {"primitive vectors, Å": [[0.0, 1.9977, 1.9977], [1.9977, 0.0, 1.9977], [1.9977, 1.9977, 0.0]], "atoms, Å": ["Al 0 0 0"], "supercell, in primitive vectors": [[6, 0, 0], [0, 6, 0], [0, 0, 6]]}, "Zn on the Al site": {"place in the crystal, Å": [0.0, 0.0, 0.0], "nearest atoms, from there": ["Zn 0 0 0", "Al 1.994 1.994 0", "Al -1.994 -1.994 0", "Al 1.994 0 1.994", "Al 0 -1.994 1.994", "Al -1.994 0 -1.994", "Al 0 1.994 -1.994", "Al 0 1.994 1.994", "Al -1.994 0 1.994", "Al -1.994 1.994 0", "Al 0 -1.994 -1.994", "Al 1.994 0 -1.994", "Al 1.994 -1.994 0", "Al 0 0 3.997", "Al 0 3.997 0", "Al -3.997 0 0", "Al 3.997 0 0", "Al 0 -3.997 0", "Al 0 0 -3.997"]}}, "run_times": ["r²SCAN relaxation of the perfect crystal in our DFT code (1 atoms): 3 s on 8 vCPUs (AMD EPYC).", "r²SCAN relaxations from several starts, without symmetry, in our DFT code (64 atoms): 134 s on 16 vCPUs (Intel Xeon 6975P-C).", "r²SCAN search for lower electronic states in our DFT code (64 atoms): 98 s on 16 vCPUs (Intel Xeon Platinum 8488C).", "PBEsol stresses of the perfect crystal, for its volume, in our DFT code (1 atoms): 5 s on 8 vCPUs (AMD EPYC).", "PBEsol search for lower electronic states in our DFT code (64 atoms): 45 s on 16 vCPUs (Intel Xeon 6975P-C).", "RPBE stresses of the perfect crystal, for its volume, in our DFT code (1 atoms): 6 s on 8 vCPUs (AMD EPYC).", "RPBE search for lower electronic states in our DFT code (64 atoms): 29 s on 16 vCPUs (AMD EPYC).", "r²SCAN relaxation in our DFT code (216 atoms): 63 s on 16 vCPUs (AMD EPYC 9755).", "r²SCAN residual resistivity in our DFT code, 3 runs (64 to 216 atoms): 50 to 243 s each on 16 vCPUs (Intel Xeon).", "PBEsol residual resistivity in our DFT code (216 atoms): 241 s on 16 vCPUs (AMD EPYC 9755).", "RPBE residual resistivity in our DFT code (216 atoms): 240 s on 16 vCPUs (Intel Xeon 6975P-C).", "LAK stresses of the perfect crystal, for its volume, in our DFT code (1 atoms): 6 s on 8 vCPUs (AMD EPYC).", "LAK residual resistivity in our DFT code (216 atoms): 351 s on 16 vCPUs (Intel Xeon 6975P-C).", "r²SCAN single point on the perfect supercell in our DFT code, 2 runs (64 to 216 atoms): 6 to 13 s each on 16 vCPUs (AMD EPYC).", "PBEsol single point on the perfect supercell in our DFT code (216 atoms): 13 s on 16 vCPUs (AMD EPYC).", "RPBE single point on the perfect supercell in our DFT code (216 atoms): 14 s on 16 vCPUs (AMD EPYC).", "r²SCAN stresses of the perfect crystal, for its volume, in our DFT code (1 atoms): 4 s on 8 vCPUs (AMD EPYC)."]}